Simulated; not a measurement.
{"formula": "Th2Zn", "space_group": "I4/mcm", "property": "electric field gradients and quadrupole couplings", "method": {"name": "r²SCAN", "program": "dft", "known_error": "In our tests on 74 crystals, 83 quadrupole couplings of various elements lay typically 10% from the measured ones, and within 25% four times in five, though small ones can be far off."}, "notes": ["The gradients are for atoms at rest. Vzz is the tensor's principal value of largest size. A coupling is the size of eQVzz/h, for the isotope's tabulated quadrupole moment Q (Stone, IAEA, INDC(NDS)-0833, 2021).", "Spin–orbit coupling is left out, which can move the gradients at and beside Th. In our tests it moved some heavy elements' by next to nothing, and Bi's in Bi₂Se₃ by over half.", "We haven't compared a gradient at Th with measurement, so the known error doesn't cover it."], "caution": "Some of these results are doubtful; see the notes after them.", "structure": {"cell": {"a": 7.647, "c": 5.518}, "sites": [["Th", "8h", 0.1581, 0.6581, 0], ["Zn", "4a", 0, 0, 0.25]], "relaxed_in": "r²SCAN", "starting_structure": "a measured one from the Crystallography Open Database"}, "values": {"sites": {"Th": {"Vzz_1e21_V_per_m2": -55.1, "asymmetry": 0.42, "isotope": "229Th", "quadrupole_coupling_size_MHz": 4142, "highest_NQR_line_MHz": 1203}, "Zn": {"Vzz_1e21_V_per_m2": 2.4, "asymmetry": 0.0, "Vzz_axis": "along c (towards a neighbouring Zn)", "isotope": "67Zn", "quadrupole_coupling_size_MHz": 7.07, "highest_NQR_line_MHz": 2.12}}}, "ground_state": {"method": "r²SCAN", "program": "dft", "energy_above_hull_meV_per_atom": 0, "magnetic_order": "none"}, "notes_on_the_results": {"notes": ["At Th, a coarser mesh of k-points may change the gradient by up to a quarter, or by 0.04 × 10²¹ V/m² where it is small."]}, "run_times": {"this_property": ["r²SCAN single point with electric field gradients (6 atoms, 2,592 k-points): 12 s on 16 vCPUs (AMD EPYC).", "r²SCAN single point with electric field gradients (6 atoms, 1,215 k-points): 16 s on 4 vCPUs (AMD EPYC).", "Together these used 4.3 vCPU-minutes."]}}